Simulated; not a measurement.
{"material": "A free film of monoclinic (P2₁/c) ZrO2 with (-101) faces, 16 layers of cations thick, at its crystal's own lattice, bare", "series": ["A free film of monoclinic (P2₁/c) ZrO2 with (-101) faces, at its crystal's own lattice, bare. What changes is the thickness.", "A free film of a compound in the phase monoclinic (P2₁/c) with (-101) faces, 16 layers of cations thick, at its crystal's own lattice, bare. What changes is the compound.", "A free film of ZrO2 with faces that come from the fluorite cube's {110}, 16 layers of cations thick, at its crystal's own lattice, bare. What changes is the phase and its face."], "method": "Plane-wave PAW DFT in VASP 6.6.1, with static nuclei and a 600 eV cutoff, on a neutral periodic film of Zr32O64 with 14 Å of vacuum and a dipole correction. It was cut from the crystal's r²SCAN+rVV10 structure (indexed on a cell of 5.130, 5.234 and 5.291 Å at 90.0°, 99.1° and 90.0°), with a face of 5.234 × 6.760 Å at 90.0°. Energies are on a 2×1 k-mesh that is shifted off Γ. Levels are on a 2×2 one with Γ, which can miss a band's edge, and so are HSE06's energies, as differences from r²SCAN+rVV10's. One-shot HSE06 is HSE06's energy and levels on r²SCAN+rVV10's orbitals, without self-consistency. There is no vibrational energy, substrate or electrode. The learned potential PET-MAD, with an electrostatic term of ours, relaxed 232 arrangements of a face on 1 cut between the layers of cations, with the inside held, and then 10 whole films. It also relaxed 5 starts made from the forms that like films take at another thickness or strain, in a smaller cell or in a like compound. With steps from PET-MAD, r²SCAN+rVV10 relaxed 1 structure. No larger cell was searched, and no other phase unless this film or a like one fell into it. Every atom was free, with no symmetry. The other functionals' values are single points on that structure and on its crystal's. By our own marks, a film keeps its phase if at most a twentieth of its middle layers' bonds break, as few are new, and as vectors they lie within 0.42 Å of the crystal's on average. A bond that moves by over 1.2 Å counts as broken.", "known_errors": ["r²SCAN+rVV10's bare surface energies, as means over Wulff shapes, against 17 measured on oxides, nearly all by calorimetry on powders: 28% off on average (our mark is 25%), and 7 are too large in size; the changes between them are 79% off (mark 50%), and 37 of 49 go the right way. This missed our marks. The measurements disagree too: monoclinic ZrO2 has 3.45 J/m² by its heat of solution (Radha et al., 2009), and 1.93 by that of adsorbing water (Drazin and Castro, 2015).", "r²SCAN+rVV10's shifts of the outer atoms, against 18 from diffraction on TiO2, Al2O3, MgO and ZnO: 64% off on average (our mark is 40%), and 12 are too large in size; 16 of 18 have the right sign. This missed our marks.", "The crystals' ionisation energies in HSE06, one-shot or self-consistent, against 9 from photoemission on oxides and GaN: 7% off on average (our mark is 10%), and 3 are too large in size; the changes between them are 71% off (mark 50%), and 24 of 27 go the right way. This missed our marks.", "A search with twice the effort, from another seed, found a lower form, by over 0.02 J/m², in 0 of 40 bare films that keep their phase. The largest gain was 0.00 J/m², or 0% of their mean surface energy.", "The records give the forms so found, but a film with no such start may have missed as much.", "In PBEsol, Quantum ESPRESSO's energies for each area differ from VASP's by 1.1% on average, in 82 of our bare films.", "On average over the 319 of our bare ZrO2 films that had both, one-shot HSE06 differs from self-consistent HSE06 by 0.2% in the energy for each area, +0.05 eV (+0.6%) in the ionisation energy and +0.12 eV (+2.4%) in the gap."], "thickness_at_the_crystal's_density_nm": 3.17, "r²SCAN+rVV10_phase": "Of the 106 bonds that its middle has as cut, it has broken 0, and it has made 0 new. As vectors they lie 0.01 Å from the crystal's. The coordination there is 6.7. So it keeps its phase.", "energies": {"about": "The film's energy over that of its crystal, for the area of its two faces, so it's their mean.", "surface_energy_J_per_m2": {"r²SCAN+rVV10": 1.652, "r²SCAN": 1.462, "PBEsol": 1.339, "LDA": 1.518, "one-shot HSE06": 1.364, "spread_as_percent_of_the_main_value": 19}, "the_compound's_usual_phase": "monoclinic (P2₁/c)", "the_film's_energy_over_that_phase's_crystal_meV_per_cation": {"r²SCAN+rVV10": 228.0, "r²SCAN": 201.8, "PBEsol": 184.9, "LDA": 209.4, "one-shot HSE06": 188.2}}, "r²SCAN+rVV10_stress": {"about": "The film's stress beyond its crystal's, as the mean of its two faces. It's positive where a face would shrink, and x is along the cell's first axis.", "surface_stress_N_per_m": {"xx": -3.54, "yy": 1.87, "xy": -0.03}}, "levels_eV": {"the_top's_vacuum_over_the_bottom's": {"r²SCAN+rVV10": 0.0, "r²SCAN": 0.0, "PBEsol": 0.0, "LDA": 0.0}, "about_the_edges": "Against the vacuum beside each face. The film's own edges are its last filled and first empty levels, wherever in the film they lie. The crystal's edges are those of the bulk, placed by the mean potential at the middle layers' cations, so they leave out surface states and confinement.", "the_film's_own_edges": {"r²SCAN+rVV10": {"top": {"ionisation_energy": 6.57, "electron_affinity": 2.39}, "bottom": {"ionisation_energy": 6.58, "electron_affinity": 2.39}, "gap": 4.19}, "one-shot HSE06": {"top": {"ionisation_energy": 7.3, "electron_affinity": 1.95}, "bottom": {"ionisation_energy": 7.31, "electron_affinity": 1.95}, "gap": 5.36}}, "the_crystal's_edges": {"r²SCAN+rVV10": {"top": {"ionisation_energy": 6.55, "electron_affinity": 2.41}, "bottom": {"ionisation_energy": 6.56, "electron_affinity": 2.41}, "gap": 4.14}, "one-shot HSE06": {"top": {"ionisation_energy": 7.29, "electron_affinity": 1.97}, "bottom": {"ionisation_energy": 7.29, "electron_affinity": 1.98}, "gap": 5.31}}}, "r²SCAN+rVV10_structure": {"about": "Coordinations are Hoppe's effective ones, with their weighted bond lengths. An anion's charge is Bader's, with its hydrogens'. A face's anions are those down to 1.2 Å under its outer layer of cations.", "space_group_within_0.05_A": "P2_1", "its_cut_leaves_two_like_faces": true, "the_crystal": {"coordination": 6.7, "bond_A": 2.143, "bader_charge_e": 2.67, "anions": ["4 O on 3 cations at 2.10 Å, -1.31 e", "4 O on 4 cations at 2.21 Å, -1.36 e"]}, "layers_of_cations_from_the_top": {"coordination": [4.8, 6.8, 6.9, 6.8, 6.8, 6.7, 6.7, 6.7, 6.7, 6.7, 6.7, 6.8, 6.8, 6.9, 6.8, 4.8], "bond_A": [2.045, 2.14, 2.162, 2.142, 2.143, 2.144, 2.144, 2.144, 2.144, 2.144, 2.144, 2.143, 2.142, 2.162, 2.14, 2.044], "bader_charge_e": [2.59, 2.66, 2.67, 2.68, 2.67, 2.67, 2.67, 2.67, 2.67, 2.67, 2.67, 2.67, 2.68, 2.67, 2.66, 2.59]}, "spacings_between_them_A": [1.738, 1.865, 2.017, 1.949, 1.975, 1.985, 1.982, 1.983, 1.981, 1.984, 1.975, 1.948, 2.017, 1.864, 1.738], "their_changes_from_the_crystal's_percent": [-12.3, -5.9, 1.7, -1.7, -0.4, 0.1, 0.0, 0.0, 0.0, 0.1, -0.4, -1.7, 1.8, -6.0, -12.3], "each_face's_anions_and_any_foreign_ones_inside": {"top": ["1 O on 2 cations at 2.00 Å, -1.29 e", "3 O on 3 cations at 2.11 Å, -1.31 e"], "bottom": ["1 O on 2 cations at 2.00 Å, -1.29 e", "3 O on 3 cations at 2.11 Å, -1.31 e"]}, "cell_A": [[5.234, 0.0, 0.0], [0.0, 6.76, 0.0], [0.0, 0.0, 45.1]], "fractional_positions": {"O": "0.0122 0.7694 0.8442; 0.7538 0.3118 0.8298; 0.2283 0.2656 0.8236; 0.6015 0.9903 0.8071; 0.7259 0.5844 0.7880; 0.0915 0.9090 0.7871; 0.2515 0.5357 0.7830; 0.8728 0.2611 0.7665; 0.3954 0.1173 0.7569; 0.7519 0.8348 0.7428; 0.2369 0.7670 0.7355; 0.6401 0.5082 0.7200; 0.1359 0.3548 0.7189; 0.7445 0.0952 0.7007; 0.2585 0.0292 0.6944; 0.3512 0.6065 0.6754; 0.8501 0.7661 0.6751; 0.7574 0.3521 0.6568; 0.2405 0.2824 0.6506; 0.1547 0.8667 0.6325; 0.6542 0.0256 0.6313; 0.7422 0.6107 0.6127; 0.2597 0.5409 0.6068; 0.3455 0.1252 0.5888; 0.8451 0.2850 0.5871; 0.7591 0.8700 0.5688; 0.2420 0.8000 0.5630; 0.1571 0.3841 0.5449; 0.6574 0.5444 0.5429; 0.7426 0.1291 0.5248; 0.2596 0.0589 0.5191; 0.3441 0.6434 0.5010; 0.8442 0.8037 0.4989; 0.7597 0.3881 0.4809; 0.2429 0.3179 0.4751; 0.1575 0.9026 0.4570; 0.6574 0.0628 0.4550; 0.7424 0.6469 0.4369; 0.2596 0.5770 0.4311; 0.3459 0.1619 0.4128; 0.8464 0.3215 0.4112; 0.7603 0.9056 0.3932; 0.2429 0.8360 0.3872; 0.1544 0.4209 0.3686; 0.6552 0.5796 0.3674; 0.7411 0.1639 0.3494; 0.2580 0.0943 0.3431; 0.3507 0.6803 0.3248; 0.8521 0.8398 0.3246; 0.7590 0.4171 0.3056; 0.2452 0.3511 0.2993; 0.6362 0.0915 0.2810; 0.1402 0.9381 0.2799; 0.7373 0.6795 0.2645; 0.2525 0.6118 0.2572; 0.8960 0.3292 0.2431; 0.3732 0.1856 0.2334; 0.7518 0.9110 0.2169; 0.5922 0.5374 0.2129; 0.2262 0.8624 0.2120; 0.1017 0.4566 0.1929; 0.7287 0.1814 0.1764; 0.2540 0.1352 0.1702; 0.5121 0.6776 0.1557", "Zr": "0.9645 0.0303 0.8232; 0.0030 0.5242 0.8198; 0.5180 0.2931 0.7910; 0.4587 0.8137 0.7750; 0.9564 0.5466 0.7459; 0.0399 0.0632 0.7374; 0.5364 0.8050 0.7018; 0.4580 0.3153 0.6920; 0.9610 0.0605 0.6598; 0.0410 0.5743 0.6476; 0.5413 0.3176 0.6158; 0.4590 0.8340 0.6040; 0.9595 0.5767 0.5717; 0.0422 0.0929 0.5600; 0.5423 0.8360 0.5278; 0.4596 0.3519 0.5161; 0.9597 0.0950 0.4839; 0.0425 0.6110 0.4721; 0.5427 0.3541 0.4399; 0.4601 0.8702 0.4282; 0.9597 0.6126 0.3959; 0.0419 0.1290 0.3842; 0.5416 0.8719 0.3524; 0.4617 0.3857 0.3402; 0.9585 0.1310 0.3080; 0.0370 0.6412 0.2982; 0.5403 0.3832 0.2626; 0.4567 0.9000 0.2541; 0.9592 0.6334 0.2250; 0.0182 0.1537 0.2090; 0.5033 0.9229 0.1802; 0.4646 0.4166 0.1768"}}, "run_times": ["a crystal's r²SCAN+rVV10 relaxation in VASP, with steps from PET-MAD (12 atoms): 274 s on 16 vCPUs (AMD EPYC).", "a search of the faces with the learned potential PET-MAD, 2 runs (96 atoms): 119 to 317 s each on 16 vCPUs (Intel Xeon).", "a film's r²SCAN+rVV10 relaxation in VASP, with steps from PET-MAD (96 atoms): 1,766 s on 32 vCPUs (Intel Xeon).", "relaxations with the learned potential PET-MAD (96 atoms): 69 s on 8 vCPUs (AMD EPYC).", "a film's single points in VASP, in r²SCAN+rVV10, r²SCAN, PBEsol and the LDA, with Bader's charges by critic2 (96 atoms): 1,437 s on 32 vCPUs (Intel Xeon).", "a film's one-shot HSE06 single point in VASP, after one in r²SCAN+rVV10 (96 atoms): 3,033 s on 32 vCPUs (AMD EPYC).", "a crystal's single points in VASP, in r²SCAN+rVV10, r²SCAN, PBEsol and the LDA, with Bader's charges by critic2 (12 atoms): 153 s on 8 vCPUs (AMD EPYC).", "a crystal's one-shot HSE06 single point in VASP, after one in r²SCAN+rVV10, 2 runs (12 atoms): 177 to 197 s each on 8 vCPUs (AMD EPYC).", "a crystal's single points in VASP, in r²SCAN+rVV10, r²SCAN, PBEsol and the LDA, with Bader's charges by critic2 (12 atoms): 179 s on 16 vCPUs (AMD EPYC)."]}